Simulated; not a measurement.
{"formula": "HfAu6Al", "space_group": "C2/m", "property": "orbital make-up of the electronic states", "method": {"name": "r²SCAN, with Löwdin's projections of the states", "program": "our DFT code", "known_error": "In our tests on 61 crystals, our DFT code and VASP agreed within 0.05 eV on a centre and 1 point on a share nine times in ten, but another choice of orbitals often changes a share by 10 to 60% of itself, and typically moves a centre by 0.1 eV, or by 0.3 for an early metal's d and 0.7 for a metal's p."}, "notes": ["Our DFT code projects the states on free atoms' orbitals, made orthogonal by Löwdin's method, and our own script averages over energy, so counts and shares are approximate.", "A shell's centre is the mean energy of the middle 80% of its filled states, over all its element's atoms, and its marks are the means around their 10% and 90% points. Its count includes its share of the bonds, so a formally empty shell has one too.", "Energies are from the Fermi level, and states are counted down to −12 eV, or −17 for Hf 5d and Al 3p. A shell may have gaps between its marks, so its centre is a mean and needn't be a level. Weight in a distant band can pull a mark far out, and the centre too.", "Densities of states are of both spins, and are converged to about 5%, except beside narrow peaks and in dips. Those at the Fermi level are averaged over about 0.1 eV, so beside a steep edge they take in its tail.", "The rest of the states lies in shells that aren't named, such as most elements' outer s, or in no orbital, as between the atoms. Most metals' empty p shells aren't projected on, so their neighbours' counts and shares take in part of that weight.", "These states are calculated without spin–orbit coupling, which would split Au 5d and Hf 5d."], "values": {"filled_shells": {"Hf 5d": {"electrons_per_atom": 3.1, "centre_eV": -3.54, "lower_mark_eV": -7.2, "upper_mark_eV": -0.5}, "Au 5d": {"electrons_per_atom": 9.6, "centre_eV": -5.23, "lower_mark_eV": -7.0, "upper_mark_eV": -3.3}, "Al 3p": {"electrons_per_atom": 2.6, "centre_eV": -4.36, "lower_mark_eV": -8.1, "upper_mark_eV": -0.7}}, "states_at_the_fermi_level_per_eV_per_atom": 0.22, "mean_states_per_eV_per_atom_in_ranges_from_the_fermi_level": {"−1.5 to 0 eV": 0.34, "−0.3 to 0 eV": 0.22, "0 to 0.3 eV": 0.25, "0 to 1.5 eV": 0.4}, "shares_at_the_fermi_level_percent": {"Hf 5d": 32, "Au 5d": 20, "Al 3p": 14, "the rest": 34}, "states_at_the_fermi_level_per_eV_per_atom_of_its_element": {"Hf 5d": 0.56, "Au 5d": 0.058, "Al 3p": 0.24}}, "structure": {"cell": {"a": 9.125, "b": 4.26, "c": 7.903, "beta": 115.24}, "sites": [["Hf", "2a", 0, 0, 0], ["Au", "4i", 0.2337, 0, 0.375], ["Au", "4i", 0.2524, 0, 0.8696], ["Au", "4i", 0.4915, 0, 0.2572], ["Al", "2c", 0, 0, 0.5]], "relaxed_in": "r²SCAN", "starting_structure": "a calculated one from the Alexandria database"}, "ground_state": {"method": "r²SCAN", "program": "our DFT code", "energy_above_hull_meV_per_atom": 57, "magnetic_order": "none"}, "notes_on_the_results": {"notes": ["Within 1.5 eV of the Fermi level the density of states, per eV and atom and averaged over about 0.1 eV, is highest (0.68) at the upper end of that range. Within 1.5 eV of the Fermi level it is lowest (0.21) at −0.05 eV."]}, "run_times": {"this_property": ["Our DFT code, r²SCAN single point with density of states (8 atoms, 10×10×10 k-mesh, 18×18×18 k-mesh for the density of states): 88 s on 16 vCPUs (AMD EPYC)."]}}